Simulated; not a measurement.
{"formula": "CsCoCrF6", "space_group": "C2/m", "property": "refractive index and optical absorption", "method": {"name": "r²SCAN+U by independent particles, moved to HSE06's gap, without excitons, local fields, phonons or spin–orbit coupling", "program": "dft", "known_error": "We have no test on magnets, and in our tests on 54 other crystals with direct gaps over 1.2 eV, it missed the refractive index measured below the gap by 3% on average."}, "notes": ["In a magnet one shift for all transitions is crude, and those within an ion's own shell, which colour many such crystals, are missing.", "The onsets share the error of HSE06's gap. In our tests on 44 magnetic insulators of 3d metals, HSE06 missed the measured gap, mostly an edge of absorption, by 0.7 eV on average, and was usually too wide.", "The remaining notes are on the crystal's structure and ground state.", "In our tests on five chlorides and bromides, the gap in r²SCAN with a U was up to 1.5 eV too narrow. We have tested no fluoride, whose gap may be several eV too narrow.", "r²SCAN+U can choose the wrong magnetic order, or give one to a crystal that really has none.", "With a U, an order of the d orbitals can distort a crystal far more than it really does."], "caution": "Some of these results are doubtful; see the notes after them.", "structure": {"cell": {"a": 12.723, "b": 7.327, "c": 7.307, "beta": 124.87}, "sites": [["Cs", "4i", 0.3793, 0, 0.6327], ["Co", "4e", 0.25, 0.25, 0], ["Cr", "2a", 0, 0, 0], ["Cr", "2c", 0, 0, 0.5], ["F", "4i", 0.0598, 0, 0.3095], ["F", "4i", 0.3262, 0, 0.0708], ["F", "8j", 0.1223, 0.1858, 0.0756], ["F", "8j", 0.1223, 0.1859, 0.6688]], "relaxed_in": "r²SCAN+U (U = 2.3 eV on Co and 1 eV on Cr)", "starting_structure": "a calculated one from the Materials Project"}, "values": {"refractive_index_at_long_wavelengths": 1.54, "electronic_permittivity": 2.38, "refractive_index_at_589_nm": 1.56, "refractive_index_at_589_nm_by_polarisation": {"at 6° from c": 1.54, "nearly perpendicular to the bc plane": 1.56, "along b": 1.56}, "birefringence_at_long_wavelengths": 0.019, "birefringence_at_589_nm": 0.02, "abbe_number": 50, "onset_of_direct_absorption_at_1_per_μm_eV": 3.9, "onset_above_band_gap_eV": 0.23, "onset_of_direct_absorption_at_10_per_μm_eV": 7.17, "direct_absorption_at_589_nm_per_μm": 0, "efficiency_of_an_ideal_solar_cell_0.5_μm_thick_by_direct_absorption_percent": 0.2}, "ground_state": {"method": "r²SCAN+U", "program": "dft", "energy_above_hull_meV_per_atom": 0, "magnetic_order": "ferrimagnetic"}, "notes_on_the_results": {"notes": ["Every transition is moved up by 1.09 eV, which makes the least direct gap 3.68 eV, as in HSE06. That is also its band gap, to within 0.02 eV.", "The transition across r²SCAN+U's least direct gap, at Γ, is forbidden or nearly so: its Kane energy 2|p|²/m is under 0.01 eV. No transition at that point up to 3.0 eV higher has a mean Kane energy of 1 eV.", "Some polarisation reaches 1 per μm at 3.84 eV, but from 4.09 to 4.58 eV none does, and only at 4.63 eV do they all. The first polarisation lies perpendicular to the bc plane and the last at 16° from c, 72° apart. In between, the strongest absorption falls back to 0.41 per μm, at 4.41 eV.", "Up to 11 eV, the mean ε₂, smoothed by 0.1 eV, has peaks of 0.42 at 4.9 eV, 0.91 at 7.5 eV and 2.3 at 9.6 eV.", "A weaker band lies below the main absorption, and the onset at 1 per μm may be either's.", "The remaining notes are on the crystal's structure and ground state.", "The crystal's relaxation began in space group Imma with 18 atoms in the primitive cell, and didn't keep that symmetry.", "In rougher runs, whose k-points may differ, another magnetic order lies only 2.2 meV per Co or Cr atom above the one that is given, and has a gap in r²SCAN+U that is about 0.4 eV wider."]}, "run_times": {"this_property": ["HSE06 single point with band energies (18 atoms, 3×3×3 k-mesh, bands at 7 k-points, spin-polarised): 1.9 min on 16 vCPUs (Intel Xeon).", "r²SCAN+U single point with independent-particle optics (18 atoms, 144 k-points, 72-point k-mesh for the optics, 161 bands, k·p interpolation between the k-points, spin-polarised): 1.9 min on 16 vCPUs (Intel Xeon).", "r²SCAN+U single point with independent-particle optics (18 atoms, 144 k-points, 1 k-point for the optics, 50 empty bands, spin-polarised): 1.8 min on 16 vCPUs (Intel Xeon).", "Together these used 88 vCPU-minutes."]}}